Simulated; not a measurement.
{"formula": "LaScO3", "space_group": "Pnma", "property": "Raman spectrum", "method": {"name": "harmonic modes at Γ, from force constants, Born charges and Raman tensors by perturbation theory in r²SCAN, with Placzek's formula for a powder's areas at 532 nm and 300 K, off resonance", "program": "The DFT code, with our own scripts for the modes, their symmetries and their areas", "known_error": "In our tests on 40 insulators, half of 110 measured Raman lines were met within 1.4%, and nine in ten within 7%; the line of largest area was the one that is measured strongest in 8 of 10 crystals (whose spectra we took from memory), and no efficiency was set against a measured one."}, "notes": ["Strongest means of largest area. Widths aren't calculated, and a narrow line may stand taller.", "The remaining notes are on the crystal's structure and ground state.", "The gap in r²SCAN is typically 20 to 30% too narrow, by our tests."], "caution": "Some of these results are doubtful; see the notes after them.", "values": {"lines_allowed_by_symmetry": 24, "strongest_line_cm-1": 215, "strongest_line_percent_of_area": 13, "strongest_line_efficiency_1e-9_per_cm_per_sr": 67, "total_efficiency_1e-9_per_cm_per_sr": 520, "lines": [{"frequency_cm-1": 170, "symmetry": "B1g", "area_percent_of_strongest": 76, "kinetic_energy_and_motion": "O 79%, La 21%"}, {"frequency_cm-1": 197, "symmetry": "Ag", "area_percent_of_strongest": 88, "kinetic_energy_and_motion": "O 59%, La 41%"}, {"frequency_cm-1": 215, "symmetry": "B2g", "area_percent_of_strongest": 100, "kinetic_energy_and_motion": "O 99%"}, {"frequency_cm-1": 277, "symmetry": "Ag", "area_percent_of_strongest": 68, "kinetic_energy_and_motion": "O 100%"}, {"frequency_cm-1": 346, "symmetry": "Ag", "area_percent_of_strongest": 53, "kinetic_energy_and_motion": "O 99%"}, {"frequency_cm-1": 406, "symmetry": "B3g", "area_percent_of_strongest": 45, "kinetic_energy_and_motion": "O 100%"}, {"frequency_cm-1": 411, "symmetry": "Ag", "area_percent_of_strongest": 84, "kinetic_energy_and_motion": "O 100%"}, {"frequency_cm-1": 471, "symmetry": "B3g", "area_percent_of_strongest": 57, "kinetic_energy_and_motion": "O 100%; stretches Sc–O"}, {"frequency_cm-1": 669, "symmetry": "B3g", "area_percent_of_strongest": "<1", "kinetic_energy_and_motion": "O 100%; stretches Sc–O"}], "other_lines_cm-1": [102, 112, 119, 123, 144, 149, 286], "optical_modes_by_where_symmetry_allows_them": {"Raman": "7Ag + 5B1g + 7B2g + 5B3g", "infrared": "9B1u + 7B2u + 9B3u", "neither Raman nor infrared": "8Au"}, "mean_electronic_permittivity": 4.63}, "structure": {"cell": {"a": 5.795, "b": 8.097, "c": 5.678}, "sites": [["La", "4c", 0.0439, 0.25, 0.4891], ["Sc", "4a", 0, 0, 0], ["O", "4c", 0.4678, 0.25, 0.5979], ["O", "8d", 0.2041, 0.5521, 0.7042]], "relaxed_in": "r²SCAN", "starting_structure": "a measured one from the Crystallography Open Database"}, "ground_state": {"method": "r²SCAN", "program": "dft", "energy_above_hull_meV_per_atom": 0, "magnetic_order": "none"}, "notes_on_the_results": {"notes": ["Of the 24 lines, 9 are described in full, and 8 of the highest aren't listed at all. What is described has about 73% of the area, and takes in the 8 strongest.", "The line at 197 cm⁻¹ is 88% as strong as the strongest, so a small error could make them change places.", "A separate calculation of its harmonic spectrum, by frozen waves, found no imaginary mode at its own wavevectors."]}, "run_times": {"this_property": ["r²SCAN DFPT Γ-point phonons, permittivity and Born charges with their ground state (20 atoms, 36 k-points, 144-point k-mesh for the field's response in a reduced basis): 4.0 min on 16 vCPUs (AMD EPYC).", "r²SCAN DFPT Raman tensors and χ⁽²⁾ with their ground state (20 atoms, 18 k-points, 144-point k-mesh for the field's response in a reduced basis): 22 min on 16 vCPUs (Intel Xeon).", "Together these used 6.9 vCPU-hours."]}}